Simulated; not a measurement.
{"formula": "YAcCr2O8", "space_group": "F222", "property": "relaxed structure and formation energy", "method": {"name": "r²SCAN+U (U = 1 eV on Cr)", "program": "dft", "known_error": "On oxides and halides with a U in our tests, it missed measured formation enthalpies by 0.03 eV per atom and volumes by 1% on average."}, "notes": ["A learned potential took the relaxation's first steps, and DFT finished it. No distortion of lower symmetry was looked for, except any that an order of spins or orbitals brings, so the crystal may be unstable against one.", "The values with spin–orbit coupling rest on a further run, with no atom moved and the spins started along c. All the others leave it out.", "The hull is built from a list of measured and predicted phases of these elements, in the same method. Most of those were relaxed by a learned potential and then loosely by DFT, which in a few left the potential's cell as it was.", "The energies of the metals with a U, and of O₂, F₂ and Cl₂, each have a shift that is fitted to measured formation enthalpies.", "A label such as Cr1 counts that element's sites, in the structure's order.", "The formation energy is relative to hcp Y (ferromagnetic in r²SCAN, unlike the real metal; the moments lower that metal by about 40 meV per Y atom), Cr's fitted energy, fcc Ac and O₂'s fitted energy.", "Our list of phases has no other structure of this formula, so none was compared.", "Actinium has no stable isotope, so this crystal is radioactive.", "r²SCAN+U can choose the wrong magnetic order, or give one to a crystal that really has none.", "With a U, an order of the d orbitals can distort a crystal far more than it really does."], "caution": "Some of these results are doubtful; see the notes after them.", "structure": {"cell": {"a": 6.438, "b": 10.423, "c": 10.454}, "sites": [["Y", "4a", 0, 0, 0], ["Cr", "4b", 0, 0, 0.5], ["Cr", "4c", 0.25, 0.25, 0.25], ["Ac", "4d", 0.25, 0.25, 0.75], ["O", "16k", 0.092, 0.1552, 0.159], ["O", "16k", 0.1763, 0.0852, 0.585]], "relaxed_in": "r²SCAN+U (U = 1 eV on Cr)", "before_relaxation": {"source": "a calculated one from the Alexandria database", "space_group": "I-4m2", "cell": {"a": 7.488, "c": 6.49}, "sites": [["Y", "2a", 0, 0, 0], ["Cr", "2b", 0, 0, 0.5], ["Cr", "2c", 0, 0.5, 0.25], ["Ac", "2d", 0, 0.5, 0.75], ["O", "8i", 0.1729, 0, 0.3248], ["O", "8i", 0.3138, 0, 0.9091]]}}, "values": {"formation_energy_eV_per_atom": -2.749, "energy_above_hull_meV_per_atom": 59, "band_gap_eV": 0.44, "gap_is_direct": false, "least_direct_gap_eV": 0.51, "density_g_per_cm3": 5.19, "volume_Å3_per_atom": 14.61, "magnetic_order": "ferromagnetic", "kind_of_order_is_decided_in_this_method": true, "net_moment_μB_per_formula_unit": 2.0, "formation_energy_with_spin_orbit_eV_per_atom": -2.749, "band_gap_with_spin_orbit_eV": 0.44, "dimensions_of_bonding": 3, "is_polar": false, "nearest_neighbours_Å": {"Cr–O": 1.69, "Y–O": 2.39, "Ac–O": 2.48}, "neighbours": {"Y": "8 O (4 at 2.39 and 4 at 2.43 Å) [distorted YO₈ triangular dodecahedron]", "Cr1": "4 O at 1.69 Å [CrO₄ tetrahedron, angles 96 to 117°]", "Cr2": "4 O at 1.71 Å [CrO₄ tetrahedron]", "Ac": "8 O (4 at 2.48 and 4 at 2.59 Å)", "O1": "1 Cr at 1.71 Å, 1 Y at 2.39 Å and 1 Ac at 2.59 Å", "O2": "1 Cr at 1.69 Å, 1 Y at 2.43 Å and 1 Ac at 2.48 Å"}, "shortest_distances_of_other_pairs_Å": {"Y–Cr": 3.22, "Cr–Ac": 3.22}, "lowest_mixture_of_other_formulas": [{"formula": "AcCrO4", "space_group": "P2_1/c", "share_of_atoms": 0.5, "formation_energy_eV_per_atom": -2.825, "structure_is_by_analogy": true}, {"formula": "YCrO4", "space_group": "I4_1/amd", "share_of_atoms": 0.5, "formation_energy_eV_per_atom": -2.792, "structure_is_from": "the Materials Project"}], "energy_above_that_mixture_meV_per_atom": 59}, "notes_on_the_results": {"notes": ["The crystal's structure is within 0.1 Å of space group I-4m2.", "The crystal's relaxation began in space group I-4m2 with 12 atoms in the primitive cell, and didn't keep that symmetry.", "Through its 8 O, Y shares edges with 2 Cr and 4 Ac, and corners with 4 Cr. Through its 4 O, Cr1 shares edges with 2 Y, and corners with 4 Ac. Through its 4 O, Cr2 shares edges with 2 Ac, and corners with 4 Y. Through its 8 O, Ac shares edges with 4 Y and 2 Cr, and corners with 4 Cr.", "Occupations of the d shells' natural orbitals, out of 1 for each spin, with U = 1 eV on Cr: Cr1, majority 0.95, 0.44 × 2, 0.39, 0.35 and minority 0.40 × 2, 0.33, 0.31, 0.26; Cr2, majority 0.97, 0.46, 0.42, 0.41, 0.37 and minority 0.37, 0.36, 0.35, 0.32, 0.26.", "The electrons with a U may settle in several states, and this is the lowest that a search found in this cell. The orbitals with a U have less symmetry than the starting structure, and the atoms were free to follow.", "The band gap is indirect, from a point near k = (0.5, 0, 0) to the zone-boundary point k = (0, 1, 1). Both edges of the gap belong to the majority spin. The least direct gap within one spin lies at the zone-boundary point k = (0, 1, 1). Here k is in the reciprocal axes of the conventional cell.", "In our tests on oxides of tetravalent or pentavalent Cr, so narrow a gap in r²SCAN with a U was typically a quarter of HSE06's. So it may be several times too narrow, though the only one that we could set against measurement was too wide."]}, "run_times": {"relaxation_and_ground_state": ["The learned potential PET-OMat, first guess at the structure, which DFT may not use (12 atoms): 12 s on 4 vCPUs (AMD EPYC).", "r²SCAN+U single point, 16 runs (12 atoms): from 26 s (4×4×4 k-mesh, light settings) to 2.8 min (6×6×6 k-mesh, spin-polarised) on 4 vCPUs (Intel Xeon), summing to 19 min.", "r²SCAN+U single point, 8 runs (24 atoms, spin-polarised, light settings): from 28 s (32 k-points) to 3.6 min (64 k-points) on 16 vCPUs (Intel Xeon), summing to 11 min.", "r²SCAN+U search for the lowest filling of the orbitals, 3 runs (12 atoms, 3×3×3 k-mesh, spin-polarised, light settings): 37 s to 3.7 min each on 4 vCPUs (Intel Xeon), summing to 7.7 min.", "r²SCAN+U relaxation, 7 runs (spin-polarised): from 38 s (12 atoms, 96 k-points, 3 steps) to 13 min (24 atoms, 108 k-points, 4 steps) on 16 vCPUs (Intel Xeon), summing to 24 min.", "r²SCAN+U single point with band energies, 3 runs (12 atoms, 6×6×6 k-mesh, spin-polarised): from 51 s (bands at 24 k-points) to 74 s (bands at 150 k-points) on 16 vCPUs (Intel Xeon), summing to 2.9 min.", "r²SCAN+U single point with band energies (12 atoms, 4×4×4 k-mesh, bands at 14 k-points, spin-polarised): 1.8 min on 4 vCPUs (Intel Xeon).", "r²SCAN+U+SOC single point with band energies (12 atoms, 4×4×4 k-mesh, bands at 14 k-points): 1.7 min on 16 vCPUs (Intel Xeon).", "Together these used 12 vCPU-hours."]}}